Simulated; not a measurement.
{"material": "monolayer PtSe₂ on Ni(110)", "family": "contacts to monolayer semiconductors", "design": {"channel": "PtSe2", "contact": "Ni", "face": "(110)"}, "method": "r²SCAN+rVV10 with PAW at 420 eV and 0.1 eV of Gaussian smearing relaxes one sheet on a slab at least 6.5 Å thick, from a structure that the learned potential PET-MAD has chosen and relaxed. A metal's values are the mean of two thicknesses. The free sheet's band edges are HSE06's, with spin–orbit shifts from r²SCAN in VASP.", "check_against_measurements": {"summary": "Against published spectra of 18 monolayers on clean conductors (such as those of Bruix et al.), hole barriers were 0.20 eV off (root mean square, and 0.64 at worst), and the change from one channel to another 0.13 eV off, while three monolayer transistors' electron barriers (Xing et al. and Liu et al.) were 0.16 to 0.63 eV under the calculated ones. The change from one contact to another is much less sure: in those spectra it was 0.23 eV off, no better than predicting no change (0.20), and in devices, mostly of thicker flakes that were calculated as one sheet, it was 0.34 eV off against 0.42, a gain that rests on one laboratory's series, with only 5 of 14 large calculated changes measured at half their size or more. One more measured contact gave no result, as its relaxation didn't settle. A later comparison, with one spectrum each of MoSSe, WSSe, PtTe₂, phosphorene, arsenene and PbI₂ (such as that of Sakano et al.), was worse: their hole barriers were 0.38 eV off (0.73 for phosphorene), and a change of channel 0.41 eV, against 0.73 for predicting none. Beyond those, only the dichalcogenides of Mo and W, PtSe₂, InSe and GaSe were compared. The other properties, the metallic compounds and most of the other contacts weren't.", "properties": {"electron barrier": {"bar": "missed, with an error of 0.23 eV in a change of contact in spectra, against 0.20 for predicting no change, though it met the bar in devices and, over all the spectra, for a change of channel", "least_change_taken_as_resolved": "0.45 eV"}, "hole barrier": {"bar": "missed, with an error of 0.23 eV in a change of contact in spectra, against 0.20 for predicting no change, though it met the bar in devices and, over all the spectra, for a change of channel", "least_change_taken_as_resolved": "0.45 eV"}}, "failed": {"a barrier's change between two contacts, against spectra": "an error in a change of 0.23 eV, against a bar of 0.40 and 0.20 for predicting no change, though it beat that against devices"}}, "no_result": "The electrons did not reach self-consistency.", "run_times": ["starting structure from the learned potential PET-MAD, 2 runs (101 to 112 atoms): 160 to 192 s each on 16 vCPUs (AMD EPYC).", "r²SCAN+rVV10 relaxation in our DFT code, 2 runs (101 to 112 atoms): 5,534 to 5,872 s each on 60 vCPUs (Intel Xeon).", "r²SCAN+rVV10 single point in our DFT code, 2 runs (101 to 112 atoms): 2,453 to 4,126 s each on 60 vCPUs (AMD EPYC).", "a step, with no result, 2 runs: 3,534 to 4,729 s each on 60 vCPUs (AMD EPYC)."]}